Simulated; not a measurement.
{"property": "capture of carriers at a defect's level", "host": "SiGe, ordered as zinc blende (the real alloy is random)", "formula": "SiGe", "space_group": "F-43m", "defect": "a vacancy of Si next to a vacancy of Si", "symbol": "v_Si–v_Si", "level": "(+1/0)", "method": "Every value is calculated by DFT, and not measured, in our plane-wave PAW DFT code. Each is under its method's name: the screened hybrid HSE06; DD-r²SCAN, which is r²SCAN with a share of 1/ε∞ = 0.081 of unscreened exact exchange; the middle-range hybrid HISS; or plain r²SCAN, whose gap is too narrow. The cell has 216 sites, on r²SCAN's lattice, with a shifted 2×2×2 k-mesh and smooth cutoffs centred on 360 eV (HSE06 and HISS) and 390 eV (DD-r²SCAN and r²SCAN). The defect's runs and the band edges take large frozen cores for Ge. Each charge's start came from a search of many sites, shapes and spins in r²SCAN and HSE06, on an earlier build. HSE06 relaxed those starts. To find two states that a downhill path joins, one charge's structure is then given the other charge and relaxed. Each method relaxed both states at those spins, and followed each along the line through the minima, with closed shells kept unpolarised. Lower electronic states were searched for at both minima's structures, and not at the other points. The points take a looser SCF tolerance than the default, which moved a test's energy by under 0.2 meV. Where the carrier leaves its orbital on the defect, the difference of the two curves is extended as a straight line. Levels have Kumagai and Oba's correction (Phys. Rev. B 89, 195205), and count from that method's own band edges. Cross-sections follow Alkauskas, Yan and Van de Walle (Phys. Rev. B 90, 075202), on each method's anharmonic curves. All take HSE06's electron–phonon coupling with the bands within 26 meV of the edge, uncorrected for the cell's charge, and a point charge's Sommerfeld factor at HSE06's harmonic mean mass. That analysis is by our own code. There is no spin–orbit coupling, dispersion term, vibrational entropy or narrowing of the gap by vibrations.", "lab_check": {"result": "This kind missed most of the marks that were set before it was compared with measurements. Only its levels passed. The figures are HSE06's, mostly for Si, Ge and GaN, and no gate oxide or silicon nitride was checked.", "levels": "Passed in HSE06 and DD-r²SCAN, and missed in the other two. 55 of 57 were found, and missed by 0.13 eV on average (10% of the gap), and by up to 0.67. DD-r²SCAN's missed by 0.13, HISS's by 0.18 and r²SCAN's by 0.28. Differences within a host missed by 0.14 eV, which is 90% of their mean size, though those over 0.2 eV had the right sign in 93% of pairs. The only three in oxides (Ga₂O₃ and ZnO) were all about 0.4 eV too shallow (34 to 71% of their depth). HSE06's gaps of GaN and AlN are 8% too narrow, and the other hybrids' 5 to 16% too wide. Oxides' gaps may be further off.", "relaxation_energies": "Missed. 20 were too large by 0.17 eV on average (53% of the measured mean), as an offset and not a factor, and the other hybrids' were larger still. In GaN about 0.07 eV of that comes from how the measured ones are defined. Changes within a host were good to 28%, and those over 0.1 eV had the right sign in 96% of pairs. Ten phonon energies were 37% too low, largely as they leave out the ions beyond the cell.", "light": "Missed. All 16 energies were too low, by 0.45 eV on average (17%; DD-r²SCAN's missed by 12% and HISS's by 11%) and by up to 1.3 in ZnO, though changes over 0.2 eV within a host all had the right sign. Ten widths in GaN were within 11% on average, but their order was unreliable.", "cross_sections": "Missed badly. 30 of 44 got a value. The 16 that release under three times their relaxation energy were off by a median factor of 10, and by up to 10⁵. The other 14 were off by a median factor of about 6,000, and by up to 10¹⁰ or more, nearly all too low, as were all 7 at attractive centres.", "barriers": "Missed. The cross-sections' own had a value for only 11, which missed by 0.02 eV on average, or as much as their size. Of the 16 classical barriers on the curves, 8 were under 0.1 eV, and the rest were 0.12 to 2.3 eV. So a high barrier or a small cross-section here doesn't show that the real capture is slow."}, "known_error": "A random sample, of 69 levels of 25 defects, was repeated in HSE06 in a cell about twice as large, at one k-point. In gaps over 2 eV the levels moved by 0.3% of the gap on average, the relaxation energies by 1.5% of their mean and the barriers by 5% of theirs. In narrower gaps those were 1.3%, 7% and 27%, the last mostly in a few cases. Cross-sections typically moved under twofold, but at worst by over 10⁵ (in Ge). By the later, fuller set of those repeats, about one in nine distances between the minima, and one in seven Huang–Rhys factors, moved by 10% or more. Searching 26 crossings in all coordinates changed their barriers by about 20% of their mean, and lowered 5 by over 0.1 eV. In a small cell, VASP's HSE06 repeated 172 sums of the two relaxation energies to 0.3% of their mean in the wider gaps, and to 0.5% in the narrower. In one more it ended in another electronic state, and was 55% higher. A barrier that rests on an extended curve is rough. Searching 61 defects again, with three times the random moves, found a lower state at 7 of their 183 stable charges (4%).", "definitions": "Q is the mass-weighted distance along the straight line from the higher charge's minimum (x = 0) to the lower's (x = 1). A charge's relaxation energy is its energy at the other's structure above its own minimum. Its phonon energy is from the cell's curvature along Q about that minimum, and its Huang–Rhys factor counts the phonons in its relaxation. A barrier on the curves is the least classical energy at which the two states meet, with the carrier at its band's edge. Tunnelling or a crossing off the line can make a real activation energy far lower, and a repulsive centre's field adds to it. Marcus's is (released − λ)²/4λ, for the mean relaxation energy λ, where the two are within twofold. A capture is inverted if it releases more than the final charge's relaxation energy. Light's energies are vertical ones, between the level and that band's edge. They're given where they lie in the gap and both charges keep the carrier on the defect, and don't show that it glows. A width is at half height, for a Gaussian. It takes one vibration along the line for all those in the cell, and so is narrower than they would give wherever soft and stiff ones both take part. A cross-section is for direct capture by many phonons alone, into one final structure, and is the coefficient over √(3kT/m), with the density-of-states mass. It leaves out capture through excited or hydrogen-like states, other vibrations, Auger capture and light, so a real one can be far larger. The carrier is taken to be in its band, though many oxides trap holes by themselves. A host's atom between the sites, with an empty site beside it, has sometimes just swung aside by about 1 Å, with its bonds whole. A small v is a vacancy.", "notes_with_values_in_HSE06_unless_they_name_another_method": ["Some of these results are doubtful; see the notes after them."], "band_gap_eV": {"HSE06": 1.09, "DD-r²SCAN": 1.1, "HISS": 1.35, "r²SCAN": 0.77}, "level_above_valence_band_eV": {"HSE06": 0.07, "DD-r²SCAN": 0.05, "HISS": 0.21, "r²SCAN": -0.05}, "distance_between_the_minima_u½Å": {"HSE06": 2.63, "DD-r²SCAN": 1.96, "HISS": 2.79, "r²SCAN": 1.58}, "longest_move_of_an_atom_Å": {"HSE06": 0.25, "DD-r²SCAN": 0.1, "HISS": 0.23, "r²SCAN": 0.1}, "states": [{"charge": 1, "net_spin_μB": 1, "structure_in_HSE06": "One Ge lies 0.55 Å from a 4-fold site of Si, with 3 Ge at 2.48 to 2.60 Å and 1 Si at 2.91 Å. A 4-fold site of Si is empty, 3.67 Å from the Ge. A 4-fold site of Ge is empty, 1.95 Å from the Ge. The two empty sites are 2.40 Å apart.", "relaxation_energy_eV": {"HSE06": 0.08, "DD-r²SCAN": 0.05, "HISS": 0.13, "r²SCAN": 0.04}, "phonon_energy_meV": {"HSE06": 11, "DD-r²SCAN": 11, "HISS": 13, "r²SCAN": 12}, "Huang_Rhys_factor": {"HSE06": 7.0, "DD-r²SCAN": 4.8, "HISS": 10.0, "r²SCAN": 3.5}}, {"charge": 0, "net_spin_μB": 0, "structure_in_HSE06": "One Ge lies 0.56 Å from a 4-fold site of Si, with 3 Ge at 2.48 to 2.60 Å and 1 Si at 2.89 Å. A 4-fold site of Si is empty, 3.66 Å from the Ge. A 4-fold site of Ge is empty, 1.95 Å from the Ge. The two empty sites are 2.40 Å apart.", "relaxation_energy_eV": {"HSE06": 0.14, "DD-r²SCAN": 0.07, "HISS": 0.17, "r²SCAN": 0.05}, "phonon_energy_meV": {"HSE06": 13, "DD-r²SCAN": 13, "HISS": 14, "r²SCAN": 12}, "Huang_Rhys_factor": {"HSE06": 11.0, "DD-r²SCAN": 5.7, "HISS": 12.0, "r²SCAN": 3.7}}], "electron_capture": {"reaction": "v_Si–v_Si(+1) + e⁻ → v_Si–v_Si(0)", "centre": "attractive", "energy_released_eV": {"HSE06": 1.02, "DD-r²SCAN": 1.05, "HISS": 1.14, "r²SCAN": 0.83}, "barrier_rests_on_an_extended_curve_in": "HSE06, DD-r²SCAN, HISS and r²SCAN", "barrier_on_the_curves_eV": {"HSE06": 1.87, "DD-r²SCAN": "over 2.5", "HISS": "1.6 to over 2.5, by where the extension begins", "r²SCAN": "over 2.5"}, "Marcus's_barrier_eV": {"HSE06": 1.95, "DD-r²SCAN": "over 2.5", "HISS": 1.61, "r²SCAN": "over 2.5"}, "emitted_light_eV": {"HSE06": 0.88, "DD-r²SCAN": 0.98, "HISS": 0.97}, "its_width_at_0_K_eV": {"HSE06": 0.1, "DD-r²SCAN": 0.08, "HISS": 0.11}, "absorbed_light_that_frees_the_carrier_eV": {"HISS": 1.28}, "doubts_on_the_cross_section": "In HSE06 the capture releases over three times its relaxation energy, where one vibration gives far too little, and other routes usually take over. An attractive centre often captures much faster through its hydrogen-like states.", "direct_multiphonon_cross_section_at_300_K_cm²": {"HSE06": "under 1e-24", "DD-r²SCAN": "under 1e-24", "r²SCAN": "under 1e-24"}, "in_HSE06": {"coupling_eV_per_u½Å": 0.0076, "coupling_taken_at": "v_Si–v_Si(0)", "Sommerfeld_factor_at_300_K": 6.7}}, "hole_capture": {"reaction": "v_Si–v_Si(0) + h⁺ → v_Si–v_Si(+1)", "centre": "neutral", "energy_released_eV": {"HSE06": 0.07, "DD-r²SCAN": 0.05, "HISS": 0.21, "r²SCAN": -0.05}, "barrier_rests_on_an_extended_curve_in": "r²SCAN", "barrier_on_the_curves_eV": {"HSE06": 0.0, "DD-r²SCAN": 0.0, "HISS": 0.03, "r²SCAN": 0.05}, "Marcus's_barrier_eV": {"HSE06": 0.0, "DD-r²SCAN": 0.0, "HISS": 0.0, "r²SCAN": 0.05}, "emitted_light_eV": {"HISS": 0.07}, "absorbed_light_that_frees_the_carrier_eV": {"HSE06": 0.21, "DD-r²SCAN": 0.12, "HISS": 0.38}, "no_cross_section": "No usable electron–phonon coupling was obtained."}, "agreement_between_methods": {"the_level_lies": {"in the gap's lower half": "HSE06, DD-r²SCAN and HISS", "outside the gap": "r²SCAN"}, "the_lower_barrier_on_the_curves_is": {"the hole's": "HSE06, DD-r²SCAN and r²SCAN"}, "the_electron's_capture_is": {"inverted": "HSE06, DD-r²SCAN, HISS and r²SCAN"}, "the_hole's_capture_is": {"not inverted": "HSE06, DD-r²SCAN and r²SCAN", "inverted": "HISS"}, "range_of_λ_among_the_hybrids_as_percent_of_its_mean": 85}, "atoms_in_HSE06": {"orbital_that_takes_the_carrier": "By Löwdin's projections at x = 0.5 and one k-point, which can make like atoms differ, it has 48% on Ge7 (mostly p), and 13% on the half of the atoms that is furthest from the defect.", "bonds_and_near_distances_that_change_most_Å_from_+1_to_0": ["Ge7–Ge3 3.914 → 3.694", "Ge7–Ge2 3.910 → 3.693", "Ge3–Ge2 3.239 → 3.101", "Si5–Ge8 2.435 → 2.411", "Si6–Ge9 2.432 → 2.408", "Ge3–Si3 2.478 → 2.501", "Si4–Ge2 2.478 → 2.500", "Ge7–Si7 2.370 → 2.391", "Si7–Ge10 2.426 → 2.407"], "columns": "atom | place at x = 0, in Å from the defect's middle | move to x = 1, in Å | moments at x = 0 and 1, in μB", "nearest_atoms": ["Ge1 | 1.36 -0.18 -1.15 | 0.01 -0.01 0.02 | 0.03 0.03", "Si1 | 1.40 1.87 0.91 | 0.01 -0.02 0.00 | 0.03 0.03", "Ge2 | -2.76 -1.78 0.16 | -0.01 0.06 0.03 | 0.00 -0.03", "Ge3 | -2.76 0.51 2.45 | -0.01 -0.03 -0.07 | 0.00 -0.03", "Si2 | -1.34 2.19 -1.53 | 0.01 -0.02 0.03 | 0.43 0.42", "Ge4 | 2.80 0.87 -2.86 | 0.00 -0.01 0.01 | 0.00 0.00", "Ge5 | 2.80 -1.92 -0.08 | -0.01 -0.02 0.02 | 0.03 0.03", "Ge6 | 0.01 -1.78 -2.69 | 0.00 0.01 0.01 | 0.00 0.00", "Ge7 | 0.10 -2.14 2.80 | -0.13 0.15 -0.15 | 0.09 -0.40", "Si3 | -1.37 2.00 3.86 | 0.00 -0.04 -0.03 | 0.00 0.00", "Si4 | -1.38 -3.20 -1.33 | 0.00 0.03 0.04 | 0.00 0.00", "Si5 | 1.42 -0.57 4.03 | -0.01 -0.06 -0.02 | 0.01 -0.05", "Si6 | 1.42 -3.37 1.24 | -0.01 0.02 0.06 | 0.01 -0.04", "Si7 | -1.43 -3.41 4.08 | 0.06 0.03 -0.03 | 0.01 -0.04", "Ge8 | 2.79 -2.01 5.43 | 0.00 0.01 0.00 | 0.00 -0.03", "Ge9 | 2.79 -4.77 2.68 | 0.00 0.00 -0.01 | 0.00 -0.03", "Ge10 | 0.03 -4.78 5.45 | -0.01 0.01 -0.01 | 0.01 -0.03"]}, "curves_in_HSE06": {"columns": "x | Q in u½Å | the cell's energy in eV above its own minimum, of v_Si–v_Si(+1) | of v_Si–v_Si(0). Brackets mark a point that the curve leaves out, as one charge's electrons are changing their state there or before it, and a dash one that wasn't obtained.", "points": ["-3.88 | -10.19 | 2.587 | –", "-2.95 | -7.75 | 1.413 | –", "-2.08 | -5.45 | 0.639 | –", "-1.20 | -3.17 | 0.189 | (0.469)", "0.00 | 0.00 | 0.000 | 0.135", "0.25 | 0.66 | 0.006 | 0.077", "0.50 | 1.31 | 0.022 | 0.034", "0.75 | 1.97 | 0.046 | 0.009", "1.00 | 2.63 | 0.078 | 0.000", "2.01 | 5.29 | 0.324 | 0.135", "3.16 | 8.31 | (0.853) | 0.589", "4.30 | 11.30 | – | 1.483", "5.24 | 13.76 | – | 2.578"]}, "host_crystal": {"primitive_cell_Å": ["2.7734 -2.7734 0.0000", "-2.7734 0.0000 -2.7734", "2.7734 2.7734 0.0000"], "supercell_matrix": [[3, 6, 3], [3, 0, 3], [3, 0, -3]], "nearest_image_Å": 16.6, "means_over_directions_in_HSE06": {"optical_permittivity": 12.37, "static_permittivity": 12.4}, "masses_of_one_band_and_valley_in_HSE06": {"electron": {"density_of_states": 0.33, "harmonic_mean": 0.26}, "hole": {"density_of_states": 0.46, "harmonic_mean": 0.16}}}, "notes_on_the_results": {"notes_with_values_in_HSE06_unless_they_name_another_method": ["The search for starts, in HSE06 or r²SCAN, met a state well under its own lowest v_Si–v_Si(+1), at this charge or another, in which the host had rearranged further or another defect had formed. That state wasn't taken as a start.", "In v_Si–v_Si(+1) an atom has taken another's site.", "The search for starts, in HSE06 or r²SCAN, met a state well under its own lowest v_Si–v_Si(0), at this charge or another, in which the host had rearranged further or another defect had formed. That state wasn't taken as a start.", "In the search for starts v_Si–v_Si(0) had another spin within 0.1 eV, so its spin is undecided.", "In r²SCAN the search's lowest v_Si–v_Si(0) had a net spin of 2 μB, but that method's values here are at HSE06's spin.", "v_Si–v_Si(0) has opposed moments, and may be a broken-symmetry stand-in for its true spin state.", "In v_Si–v_Si(0) an atom has taken another's site.", "In HISS the range of the electron's barrier includes an extension from a point at which two orbitals seem to mix, which tends to be too high.", "In r²SCAN the level lies outside the gap, so one of the two charges would give up its carrier to a band."]}, "run_times": ["HSE06 relaxation and search for lower electronic states in our DFT code, 3 runs (214 atoms): 44 to 100 s each on one H100.", "HSE06 in our DFT code: both charges' relaxations, the points of both curves, and the searches for lower electronic states (214 atoms): 411 s on one H100.", "HSE06 relaxation of the perfect supercell, and band edges in the primitive cell, in our DFT code (216 atoms): 20 s on one H200.", "HSE06 electron–phonon couplings with the band edges in our DFT code (214 atoms): 199 s on one H100.", "DD-r²SCAN in our DFT code: both charges' relaxations, the points of both curves, and the searches for lower electronic states (214 atoms): 668 s on one H100.", "DD-r²SCAN relaxation of the perfect supercell, and band edges in the primitive cell, in our DFT code (216 atoms): 28 s on one H200.", "HISS in our DFT code: both charges' relaxations, the points of both curves, and the searches for lower electronic states (214 atoms): 501 s on one H100.", "HISS relaxation of the perfect supercell, and band edges in the primitive cell, in our DFT code (216 atoms): 24 s on one H200.", "r²SCAN in our DFT code: both charges' relaxations, the points of both curves, and the searches for lower electronic states (214 atoms): 2,992 s on 32 vCPUs (Intel Xeon).", "r²SCAN relaxation of the perfect supercell, and band edges in the primitive cell, in our DFT code (216 atoms): 45 s on 32 vCPUs (AMD EPYC)."]}